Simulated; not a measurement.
{"defect": "a dangling bond on Si, backed by three C", "passivant": "H", "place": "0.7 Å into the 4H-SiC from interface 1, the Si face, (0001), of 4H-SiC under SiO₂", "stack": "SiO₂ on the polar faces of 4H-SiC (model 3)", "series": ["one dangling bond's passivants (at H183, a dangling bond on Si, backed by three C) in a stack of SiO₂ on the polar faces of 4H-SiC (model 3), by the passivant", "H on the dangling bonds in a stack of SiO₂ on the polar faces of 4H-SiC (model 3)"], "model": "The clean cell has 280 atoms and is 11.1 × 11.1 Å in the plane. It repeats 15 Å of 4H-SiC and 12 Å of amorphous SiO₂, with no vacuum. In the plane the 4H-SiC has r²SCAN's lattice constant (a = 3.078 Å). The film is one small, fully bonded network of about 2.2 g/cm³, which stands in for the glass. Interface 1 has 11 Si–O bonds to the film, with one C adatom on a hollow between three Si (the H3 site). Interface 2 has six C–Si and three C–O bonds to the film. The cell is one of 48 networks that were annealed by switching bonds under a model of springs, with eight H atoms on chosen sorts of site. The learned potential PET-MAD relaxed the lowest, and r²SCAN chose among eight for a low energy, a clean gap, a small field in the channel and a usual density. The cell was aged until 47 anneals and pushes with PET-MAD proposed nothing that r²SCAN put 0.01 eV lower. r²SCAN then relaxed its atoms and its period. A real interface has many local structures, and this is only one.", "method": "Plane-wave PAW DFT in our DFT code, with waves that fade out about a cutoff of 510 eV and end at 561, the one k-point (¼, ¼, ¼) and 0.01 eV of Gaussian smearing. The meta-GGA r²SCAN and the screened hybrid HSE06 each relaxed all the atoms, at a fixed lattice. The learned potential PET-MAD, which knows no charge, relaxed 12 starts of the bare defect and 13 with the passivant, and proposed their forms. Rough neutral single points, and then the relaxed states' orbitals, suggested which charges could be stable with the Fermi level between about -1.6 and 4.7 eV on HSE06's scale below. No charge past ±4 was tried, nor past ±2 in a cell that differs from the clean one only by an O atom or an added H. r²SCAN relaxed the likeliest forms, and any that were built by rule, with the charge +1, 0 or −1 when bare and 0 with the passivant. In each charge that the passivated one held, it also relaxed any new form among the lowest two that another learned potential found from those forms and 32 or more distortions. HSE06 relaxed the lowest of them, and further starts. Each charge's lowest state was then solved again with a free spin and a search for lower electronic states. A charge counts only if it stays at the defect, and its periodic images are removed by this study's own solution of Komsa and Pasquarello's model for layered dielectrics. The single points are only of the charges that HSE06 holds. So small a cell can't show a shallow level. A layer's band edges are calculated apart, in the same functional on a k-mesh, and lined up by the potential at its inner atoms. They are the bulk material's, and lack a thin layer's confinement, though a monolayer's are those of the lone sheet. A crystal's have r²SCAN's shift from spin–orbit coupling, which nothing else has, and a glass's lie in the tails of its bands. No energy has vibrations or temperature.", "known_errors": "Against 10 measured activation energies of H₂'s reaction with dangling bonds and of the H's loss, with zero-point terms, HSE06 was 0.35 eV off on average (16% of their size). That missed our marks, but beat predicting no change between like cases. The others' mean misses were: HISS 0.36 eV (17%), r²SCAN 0.39 eV (18%). At the Si and Ge of a channel, its barriers counted from H₂ in the gas were on average 0.33 eV too low (21%), and its energies to free an H atom 0.48 eV too high (18%). Some of the measured barriers count from H₂ dissolved in the oxide, which could move that first error by 0.1 eV (6%) either way. Those are all in Si, SiGe, SiC or SiO₂, and no other material's, passivant's or step's energy was checked. r²SCAN's anharmonic X–H stretches were on average 2.6% from 12 measured ones, some of them on free surfaces. That failed our check, as it did no better between like cases than predicting no change. Against 10 measured levels of dangling bonds at Si and SiC under SiO₂, HSE06 was 0.58 eV off on average (28% of the gap). That failed our check, as it did no better between like cases than predicting no change. On Si its +1/0 levels were on average 0.31 eV too low (28%), and its 0/−1 levels 0.13 eV too high (12%). On SiC those of a C adatom over a second-layer C, which may not be the measured centre, were 2.01 eV too high (62%). On the hollow site, which was tried afterwards, its +1/0 level was 0.43 eV too low (13%), and its 0/−1 level 0.92 eV too high (28%). Against 46 measured levels of main-group defects in bulk crystals, placed in the middle of such stacks' channels, HSE06 gave a value for 43, and was 0.13 eV off on average (7% of the gap). That missed our marks, but beat predicting no change between like cases. Against 24 measured levels of transition metals placed likewise, HSE06 was 0.18 eV off on average (13% of the gap). That passed our check. Against 9 measured levels in insulators, which are less surely assigned, HSE06 gave a value for 7, and was 0.54 eV off on average (8% of the insulator's calculated gap), mostly too low. That missed our marks, but beat predicting no change between like cases. Against 36 measured valence offsets at insulators, HSE06 was 0.73 eV off on average (36% of their size), mostly too low. That missed our marks, but beat predicting no change between like cases. HSE06's isotropic hyperfine couplings were a median of 22% from 9 measured ones. That missed our marks, but beat predicting no change between like cases. This stack's HSE06 barrier for holes from 4H-SiC into amorphous SiO₂, at its (0001) face, is 0.30 eV (11%) under the median of 4 laboratories' measurements, which span 1.1 eV. This stack's HSE06 barrier for electrons from the valence edge of 4H-SiC into amorphous SiO₂, at its (0001) face, is 1.05 eV (18%) under one laboratory's measurement. A 4×4 k-mesh moved r²SCAN's formation energies of seven defects by up to 0.03 eV (about 1%) in a stack on Si that is 12 Å wide, and a Si vacancy's by 0.18 eV (about 5%) in one of 11 Å. The search for forms had one round unless the method says two, and it can miss a lower one, above all in a glass. After one round, a harder search put some charge over 0.1 eV lower in r²SCAN in 18 of 70 random defects, by 0.55 eV on average (19% of those formation energies) and up to 1.3. After two, a third round did so in 8 of 50 others, by 0.47 eV on average (23% of those formation energies) and up to 1.0. A state with fewer than two unpaired electrons had our DFT code's light search for lower electronic states, and its standard one lowered none of 180 such states. In 139 defects, VASP's r²SCAN levels on the same structures differed by 0.02 eV on average (0.8% of the first layer's HSE06 gap). In 73 cases drawn at random, a wider search from another seed found a passivated form over 0.1 eV lower in r²SCAN for 21, by up to 3.44 eV (74% of its binding energy). In 69 cases, VASP's r²SCAN binding energy on the same structures differed by 0.03 eV on average (0.5%).", "notes": ["The passivated site is the clean stack's own, which was built round this H.", "In each charge the search preferred forms in which the passivant stays as a cap on that atom. One with other bonds can be lower.", "The lone interstitial: In HSE06's charge +1 it brings the new bonds Si110–H281 and C125–H281. In HSE06's charge −1 it brings the new bonds Si79–H281, Si80–H281, Si83–H281 and Si112–H281.", "With the passivant: No other charge was run, as no form had an orbital at the defect that could take one in that range. This cell can't show a shallow level.", "With the passivant: The defect may have further levels in its own layer's wider gap, since a charge whose orbital lies in the bands of 4H-SiC can't be kept on it here.", "The interstitial H that some binding energies count from isn't at the named place in every charge. In HSE06 its charge −1 lies 7.0 Å into the 4H-SiC."], "conventions": "Edges, levels and orbitals count from each functional's own valence edge of 4H-SiC, where that layer comes nearest to the bare defect, though a lone interstitial inside that layer counts from the edge at its own place. A built-in field makes that edge vary with depth, which moves any energy that changes the charge. A binding energy is what it takes to remove the passivant, and a reaction energy is negative where passivation gives energy off. An energy at an edge or at mid-gap has the Fermi level there in 4H-SiC, and each defect in its lowest held charge. Atoms keep their numbers in the clean stack, added ones follow those, and z runs across the layers. Each near atom is at its periodic image nearest the defect, so a bond may cross the cell's edge. An IAO charge is an atom's charge in our DFT code's intrinsic atomic orbitals.", "band_edges_eV": {"HSE06": {"4H-SiC": {"valence": 0.0, "conduction": 3.13}, "amorphous SiO₂": {"valence": -2.52, "conduction": 4.96}}, "HISS": {"4H-SiC": {"valence": 0.0, "conduction": 3.67}, "amorphous SiO₂": {"valence": -2.88, "conduction": 5.66}}, "TASK": {"4H-SiC": {"valence": 0.0, "conduction": 2.96}, "amorphous SiO₂": {"valence": -2.31, "conduction": 6.19}}, "r²SCAN": {"4H-SiC": {"valence": 0.0, "conduction": 2.6}, "amorphous SiO₂": {"valence": -2.07, "conduction": 4.29}}, "G₀W₀ from HSE06, in the bulk crystal, on HSE06's scale, with no like correction to the defect's levels": {"known_error": "G₀W₀'s edges aren't shown to be better than the hybrids'. It has no vertex terms or vibrations, its gap of Si is 1.41 eV, or 26% over the 1.12 measured at room temperature, and a start from r²SCAN made seven crystals' gaps 6 to 15% narrower.", "4H-SiC": {"valence": -0.68, "conduction": 3.01}}}, "binding_energy_eV": {"against a free H atom": {"with both in charge 0": {"HSE06": 3.87, "HISS": 3.94, "r²SCAN": 3.9}, "at the valence edge": {"HSE06": 2.33, "HISS": 2.11, "r²SCAN": 2.83}, "at mid-gap": {"HSE06": 3.87, "HISS": 3.94, "r²SCAN": 3.9}, "at the conduction edge": {"HSE06": 3.57, "HISS": 3.58, "r²SCAN": 3.74}}, "against interstitial H, as found at one place 5.0 Å into the 4H-SiC": {"at the valence edge, where HSE06 gives that the charge +1": {"HSE06": 0.51, "r²SCAN": 1.38}, "at mid-gap, where HSE06 gives that the charge +1": {"HSE06": 3.62, "r²SCAN": 3.75}, "at the conduction edge, where HSE06 gives that the charge −1": {"HSE06": 2.35, "r²SCAN": 2.58}}}, "reaction_energy_at_mid-gap_eV": {"exchanging atoms with H₂ molecules": {"HSE06": -1.61, "HISS": -1.67, "r²SCAN": -1.57}}, "effect on the gap of 4H-SiC": {"bare, it has a deep level in the gap; with the passivant, it is neutral across the gap": ["HSE06", "HISS", "r²SCAN"]}, "lowest_held_charges_as_the_Fermi_level_rises_through_that_gap": {"bare": {"HSE06": ["+1", "0", "−1"], "HISS": ["+1", "0", "−1"], "TASK": ["+1", "0", "−1"], "r²SCAN": ["+1", "0", "−1"]}, "passivated": {"HSE06": ["0"], "HISS": ["0"], "r²SCAN": ["0"]}}, "charge_transition_levels_eV": {"bare": {"+1/0": {"HSE06": 1.54, "HISS": 1.82, "TASK": 1.19, "r²SCAN": 1.07}, "0/−1": {"HSE06": 2.84, "HISS": 3.31, "TASK": 2.63, "r²SCAN": 2.44}}, "passivated": "No deep level was found."}, "agreement_of_the_functionals": {"spread_of_the_binding_energy_at_mid-gap": "0.07 eV, or 2% of HSE06's binding energy", "all_give_the_reaction_with_the_elements_one_sign": true, "all_give_one_effect_on_the_gap": true}, "bare_at_mid-gap_in_HSE06": [{"charge": "0", "net_spin_moment_mu_B": 1, "atoms": [{"atom": "Si179", "bonds_angstrom": {"C153": 1.889, "C163": 1.899, "C165": 1.909}, "bond_angles_degrees": [109.1, 110.3, 114.0], "iao_charge": 0.74, "iao_charge_in_the_clean_stack": 0.9}], "largest_move_of_a_host_atom_angstrom": {"within 5 Å": 0.03, "beyond": 0.0}, "hirshfeld_spins": {"Si179": 0.6}, "hyperfine_couplings_MHz": [{"atom": "Si179", "isotope": "Si-29", "isotropic": -584.0, "principal_values": [-727.5, -512.5, -512.0]}, {"atom": "Si148", "isotope": "Si-29", "isotropic": -35.2, "principal_values": [-41.0, -32.6, -31.9]}, {"atom": "C165", "isotope": "C-13", "isotropic": 27.5, "principal_values": [22.5, 22.8, 37.4]}, {"atom": "Si150", "isotope": "Si-29", "isotropic": -31.2, "principal_values": [-36.5, -28.9, -28.0]}], "localised_orbitals": [{"eV": 0.98, "spin": "up", "filling": 1.0, "share_on_the_near_atoms": 0.87, "largest_shares": {"Si179": 0.52}}, {"eV": 3.28, "spin": "down", "filling": 0.0, "share_on_the_near_atoms": 0.76, "largest_shares": {"Si179": 0.4}}], "included_correction_for_periodic_images_eV": 0.0}], "passivated_in_HSE06": [{"charge": "0", "net_spin_moment_mu_B": 0, "atoms": [{"atom": "Si179", "bonds_angstrom": {"H183": 1.482, "C153": 1.889, "C163": 1.898, "C165": 1.908}, "bond_angles_degrees": [107.5, 108.3, 109.0, 109.2, 109.5, 113.2], "iao_charge": 0.9, "iao_charge_in_the_clean_stack": 0.9}, {"atom": "H183", "bonds_angstrom": {"Si179": 1.482}, "iao_charge": -0.12, "iao_charge_in_the_clean_stack": -0.12}], "distances_across_the_defect_angstrom": {"Si179–H183": 1.48}, "largest_move_of_a_host_atom_angstrom": {"within 5 Å": 0.01, "beyond": 0.03}, "included_correction_for_periodic_images_eV": 0.0, "near_atoms_angstrom": {"Si179": [0.01, 0.01, -0.74], "H183": [-0.01, -0.01, 0.74], "C153": [1.33, -1.18, -1.37], "C165": [0.45, 1.79, -1.28], "C163": [-1.68, -0.57, -1.39], "O271": [0.5, -2.83, 0.77], "O260": [-2.99, 0.58, 0.71], "Si178": [0.81, -2.91, -0.86], "Si177": [-2.96, 0.68, -0.91], "Si171": [3.04, -0.67, -0.71], "Si180": [-0.93, 2.99, -0.76], "Si172": [2.2, 2.33, -0.68], "O264": [3.16, -0.47, 0.92], "Si176": [-2.17, -2.41, -0.88], "O221": [-1.24, 3.01, 0.88], "Si150": [0.44, 1.76, -3.23], "Si191": [0.81, -2.78, 2.35], "Si138": [1.31, -1.19, -3.29], "Si148": [-1.68, -0.52, -3.32]}}], "hydrogen's_vibrations_in_r²SCAN": {"charge": "0", "stretches_with_only_that_bond's_atoms_moving_per_cm": [{"bond": "Si179–H183", "length_angstrom": 1.484, "with_H": {"harmonic": 2207, "anharmonic_fundamental": 2139}, "with_D": {"harmonic": 1588, "anharmonic_fundamental": 1553}}], "harmonic_modes_of_its_H_with_all_other_atoms_held_per_cm": [770, 803, 2174], "their_zero_point_energy_eV": {"H": 0.232, "D": 0.164}}, "run_times": ["r²SCAN relaxation in our DFT code, 23 runs (279 to 281 atoms): 40 to 1,062 s each on 16 vCPUs (AMD EPYC, AMD EPYC 9755, Intel Xeon, Intel Xeon 6975P-C).", "search of the defect's forms with the learned potential PET-MAD, 4 runs (279 to 281 atoms): 237 to 467 s each on 16 vCPUs (AMD EPYC, Intel Xeon).", "r²SCAN single point with a search for lower states in our DFT code, 8 runs (279 to 281 atoms): 90 to 271 s each on 16 vCPUs (AMD EPYC, AMD EPYC 9755, Intel Xeon 6975P-C).", "r²SCAN rough single points on the proposed forms in our DFT code, 10 runs (279 to 281 atoms): 45 to 150 s each on 16 vCPUs (AMD EPYC, AMD EPYC 9R45, Intel Xeon, Intel Xeon 6975P-C).", "HSE06 relaxation in our DFT code, 7 runs (280 to 281 atoms): 210 to 2,324 s each on 16 vCPUs (AMD EPYC, Intel Xeon, Intel Xeon 6975P-C).", "HSE06 single point with a search for lower states in our DFT code, 4 runs (279 to 280 atoms): 31 to 43 s each on one H200.", "HSE06 relaxation in our DFT code, 3 runs (279 atoms): 14 to 21 s each on one H200.", "HISS single point with a search for lower states in our DFT code, 4 runs (279 to 280 atoms): 44 to 70 s each on one H200.", "TASK single point with a search for lower states in our DFT code, 4 runs (279 to 280 atoms): 89 to 264 s each on 16 vCPUs (AMD EPYC).", "relaxations with a learned potential, and not DFT, 7 runs (280 to 281 atoms): 6 to 18 s each on one shared H100.", "HSE06 single point with a search for lower states in our DFT code (280 atoms): 1,166 s on 32 vCPUs (AMD EPYC 9755).", "HISS single point with a search for lower states in our DFT code (280 atoms): 1,180 s on 32 vCPUs (Intel Xeon).", "r²SCAN displacements of hydrogen in our DFT code (280 atoms): 722 s on 16 vCPUs (AMD EPYC 9755).", "HSE06 relaxation in our DFT code (281 atoms): 22 s on one H100.", "HSE06 single point with a search for lower states in our DFT code, 3 runs (281 atoms): 33 to 51 s each on one H100."]}